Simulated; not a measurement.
{"formula": "AlCrO3", "space_group": "R-3", "property": "effective masses", "method": {"name": "r²SCAN+U without spin–orbit coupling or phonons, as the bare bands' conductivity masses, averaged over each edge's carriers at 300 K", "program": "The DFT code and BoltzTraP2 26.3.1"}, "notes": ["A carrier's mass is the harmonic mean over directions.", "The distance to the next band is the least at one k-point, among the states within 0.1 eV of the edge.", "The moments are held in their order, which a real crystal may have lost at 300 K. Another order, even of nearly the same energy, can halve or double a heavy mass.", "These masses can depend strongly on the U, and with the same U two codes differed by a quarter in one of our tests. Real carriers in such a crystal may hop as small polarons, which are left out.", "The remaining notes are on the crystal's structure and ground state.", "In our tests on oxides, the gap in r²SCAN with a U missed measured ones by 0.5 eV on average, and was about as often too wide as too narrow.", "r²SCAN+U can choose the wrong magnetic order, or give one to a crystal that really has none."], "caution": "Some of these results are doubtful; see the notes after them.", "values": {"electron_mass_mₑ": 6.0, "electron_masses_by_direction_mₑ": {"in the ab plane": 8.2, "along c": 4.0}, "electron_density_of_states_mass_mₑ": 17, "effective_density_of_conduction_states_at_300_K_per_cm3": 1.7e+21, "distance_to_the_next_conduction_band_of_its_spin_eV": 0.02, "hole_mass_mₑ": 12, "hole_masses_by_direction_mₑ": {"in the ab plane": 9.7, "along c": 22}, "hole_density_of_states_mass_mₑ": 21, "effective_density_of_valence_states_at_300_K_per_cm3": 2.4e+21, "distance_to_the_next_valence_band_of_its_spin_eV": 0.0}, "structure": {"cell": {"a": 4.856, "c": 13.397}, "sites": [["Cr", "6c", 0, 0, 0.1521], ["Al", "6c", 0, 0, 0.351], ["O", "18f", 0.0102, 0.3104, 0.2533]], "relaxed_in": "r²SCAN+U (U = 1 eV on Cr)", "starting_structure": "a guess, made by putting other elements into a known structure and scaling its cell"}, "ground_state": {"method": "r²SCAN+U", "program": "dft", "energy_above_hull_meV_per_atom": 12, "magnetic_order": "antiferromagnetic"}, "notes_on_the_results": {"notes": ["The magnetic cell is twice as large as the crystal's primitive cell. That folds the bands, so the next band can be the same one, brought from another wavevector."], "on_the_method": {"known_error": "We have no test on magnets or on bands as narrow as its electrons' and holes', whose masses depend strongly on the functional and the U, and whose real carriers often hop as small polarons."}}, "run_times": {"this_property": ["r²SCAN+U single point with band energies, 6 runs (20 atoms, 256 k-points, spin-polarised): from 9 s (bands at 2 k-points) to 37 s (bands at 320 k-points) on 16 vCPUs (AMD EPYC), summing to 2.1 min.", "BoltzTraP2, band interpolation and Boltzmann transport (20 atoms, 20 bands, 414 irreducible k-points): 17 s on 4 vCPUs (AMD EPYC).", "Together these used 36 vCPU-minutes."]}}